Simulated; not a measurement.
{"formula": "RbK3(SeO3)2", "space_group": "P-3", "property": "spin–orbit splittings at the band edges", "method": {"name": "r²SCAN with spin–orbit coupling", "program": "dft", "known_error": "In our tests on 11 semiconductors with no atom heavier than tellurium, r²SCAN's split-off energies were typically 5% under the measured ones (in Carrier and Wei, arXiv:cond-mat/0403409), while its gaps are usually too narrow, and its spin splittings have had only one test against measurement (Sakano et al., arXiv:1205.3005)."}, "notes": ["The bands, and so the gap, were made self-consistent with spin–orbit coupling, with no atom moved.", "The crystal has an inversion, which with time reversal keeps every level twofold, so no band's spins are split.", "Coordinates of k are in the reciprocal axes of the conventional cell.", "The remaining notes are on the crystal's structure and ground state.", "The gap in r²SCAN is typically 20 to 30% too narrow, by our tests."], "values": {"r²SCAN_gap_without_the_coupling_eV": 4.74, "r²SCAN_gap_with_the_coupling_eV": 4.73, "valence_top_at": "A", "conduction_bottom_at": "near k = (0.67, −0.33, 0.17)", "valence_spin_splitting_meV": 0, "valence_spin_splitting_coefficient_α_eV_Å": 0, "conduction_spin_splitting_meV": 0, "conduction_spin_splitting_coefficient_α_eV_Å": 0}, "structure": {"cell": {"a": 6.193, "c": 7.2}, "sites": [["Rb", "1a", 0, 0, 0], ["K", "1b", 0, 0, 0.5], ["K", "2d", "1/3", "2/3", 0.3639], ["Se", "2d", "1/3", "2/3", 0.8223], ["O", "6g", 0.1292, 0.3915, 0.7212]], "relaxed_in": "r²SCAN", "starting_structure": "a calculated one, made by putting other elements into a structure from the Materials Project or the Crystallography Open Database and relaxing it with the learned potential PET-OMat"}, "ground_state": {"method": "r²SCAN", "program": "dft", "energy_above_hull_meV_per_atom": 11, "magnetic_order": "none"}, "notes_on_the_results": {"notes": ["Without the coupling, neither edge is a threefold level that lies clear of the other bands, so no split-off energy is given."]}, "run_times": {"this_property": ["r²SCAN+SOC single point with band energies (12 atoms, 4×4×4 k-mesh, with a search for the band edges over many further k-points): 9 s on 16 vCPUs (AMD EPYC)."]}}